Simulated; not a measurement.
{"step": "HfCl2* → HfCl* + Cl*", "face": "HfN(100)", "about": "Part of a network of reactions for the thermal atomic layer deposition of HfN on itself. The slab was cut from the crystal at rev-vdW-DF2's lattice (a = 4.529 Å), and is 6.9 Å thick, with its lowest 50% of atoms held and Hf and N outermost. In rev-vdW-DF2 it had the lowest surface energy of 6 endings with the film's own formula, of 6 low-index faces that aren't polar, each in its smallest cell. In rev-vdW-DF2's tests of this slab with Cl, CO and an adatom, a finer k-mesh than the energies' moved an energy of adsorption by up to 0.02 eV (1.1%), a wider cell (where the site was the same) by 0.01 eV (0.6%), and more held layers by 0.07 eV (3.0%), where the percentages are of those energies' mean size. Its low work function can bring the program's warning of density in the vacuum, but 7.5 Å more vacuum moved the energies of NH₃, NH₂ and Br by at most 0.001 eV (0.1% of their binding). Vibrations are taken on a rigid slab, so by the reduced mass the stretch of a bond to one of its N, other than H's, can be a quarter or more too low.", "method": "Plane-wave PAW DFT in our DFT code. rev-vdW-DF2 made the structures and vibrations, from starts that learned potentials proposed, and r²SCAN+rVV10, optB88-vdW and RPBE are single points on those structures. optB88-vdW is close kin to rev-vdW-DF2, so their agreement shows little, and RPBE has no dispersion, so it binds large fragments too weakly. A star marks what is adsorbed. Each fragment is alone in its cell on a clean face, where a film that grows is crowded and rough. Energies are electronic, with no zero-point energy unless they say so. The slab is Hf40N40, with its lowest 40 atoms held, in a cell of 1.03 nm² by 25 Å, with a dipole correction. Its k-mesh is 2×2 shifted for structures and 3×3 for energies, which are extrapolated from a Gaussian smearing of 0.2 eV. Each energy had a search for lower electronic states. rev-vdW-DF2's also tested for a magnet, and the other methods have spin only where it found one. Wavenumbers are with the slab held still, so by the reduced mass the stretch of a bond to one of its atoms is too low, by up to about half where that atom is much the lighter. Reactants and products are each at their lowest found, and apart, from runs that aren't among those timed here. Atoms count as bonded within 1.22 times the sum of their covalent radii plus 0.1 Å, and hollows of different stacking aren't told apart.", "search": "The learned potential PET-MAD began 18 scans and 40 guesses with the bonds half made, and refined the lowest, which it also tried at 24 other places. Another learned potential climbed from 32 copies of the lowest tops. DFT tried 2 of the lowest paths, and a lower one may exist. Moves between sites and conformers are taken to be faster than the step. One calculator jumped between all these structures, which is the likely cause of any warning on its trajectory's energy.", "known_errors": ["Against 15 barriers of small molecules on Ru, Rh, Ir and NiAl, derived from measurements (three are those of functionals that match molecular beams, one of them RPBE), the mean absolute error was 0.41 eV (46% of the mean size) in rev-vdW-DF2, 0.50 (55%) in r²SCAN+rVV10, 0.35 (39%) in optB88-vdW and 0.16 (18%) in RPBE. On average rev-vdW-DF2 put the 7 from the gas 0.56 eV (77%) too low, the 5 splittings on the surface 0.29 eV (31%) too low and the 3 recombinations 0.28 eV (22%) too high. In rev-vdW-DF2, 29 differences between them of over 0.2 eV (0.87 on average) were 58% off, and 86% had the right sign. So rev-vdW-DF2 missed our pass mark (0.2 eV and 25%, with differences under 50% off and 85% right in sign). RPBE met it. Trends between faces are barely tested. No measured case had a halogen, a precursor or a large ligand, or was on Mo or a silicide.", "In all 26 whole reactions that were checked against tabulated enthalpies (of metal halides, carbonyls and RuO₄), all four methods put the way from the gaseous precursor to the film too far uphill, by a mean 1.6 to 1.9 eV a molecule (47% to 57% of the mean size). Their spread doesn't show this error, and how it's shared among the steps is unknown.", "A random 162 steps were searched again on PET-MAD alone, about three times as hard and from another seed. In rev-vdW-DF2 its top was over 0.1 eV lower (about 14% of a typical barrier) in 24, and that much higher in 11. Only 10 of the lower ones were converged saddles that lead to the products, and those were at most 0.5 eV lower.", "As a test of the program alone, VASP made r²SCAN+rVV10 single points on the same structures for 1099 steps of smaller fragments without spin. Its barriers differed from our DFT code's by a mean 0.004 eV (0.6% of their mean size), and by at most 0.03."], "outcome": "The top is a saddle that was converged on DFT's forces, with a negative curvature along its mode. DFT relaxations from its two sides gave the structures before and after it. Those could stop at 0.05 eV/Å, so either may be a shelf and no true minimum.", "top_above_the_reactants_eV": {"rev-vdW-DF2": 1.28, "r²SCAN+rVV10": 1.34, "optB88-vdW": 1.24, "RPBE": 1.25, "range": "0.10 eV, 8% of their mean size (0.10 eV without RPBE)"}, "reaction_energy_eV": {"rev-vdW-DF2": 0.98, "r²SCAN+rVV10": 0.82, "optB88-vdW": 0.91, "RPBE": 0.75, "range": "0.23 eV, 27% of their mean size (0.16 eV without RPBE)", "signs": "agree"}, "rates": {"about": "By transition-state theory, at kT/h over the highest in free energy of the top and the two sides, with no tunnelling, diffusion or count of equivalent paths. Where two fragments meet, a constant is per site, and is to be multiplied by both coverages. The adsorbate's atoms vibrate harmonically on a rigid slab, with imaginary modes and those under 50 cm⁻¹ raised to that, which understates the entropy of what is loosely bound.", "°C": [200, 300, 400], "forward": {"rev-vdW-DF2_zero_point_change_to_the_top_eV": -0.02, "rev-vdW-DF2_prefactor_over_the_top_at_300_°C_per_s": "5.1e+12", "log10_rate_constant_per_s": {"rev-vdW-DF2": [-0.8, 1.6, 3.2], "r²SCAN+rVV10": [-1.4, 1.1, 2.8], "optB88-vdW": [-0.3, 2.0, 3.6], "RPBE": [-0.5, 1.9, 3.5], "range": [1.1, 0.9, 0.8], "range_without_RPBE": [1.1, 0.9, 0.8]}}, "backward": {"rev-vdW-DF2_zero_point_change_to_the_top_eV": 0.0, "rev-vdW-DF2_prefactor_over_the_top_at_300_°C_per_s": "1.4e+12", "log10_rate_constant_per_s": {"rev-vdW-DF2": [9.0, 9.6, 10.0], "r²SCAN+rVV10": [6.7, 7.6, 8.3], "optB88-vdW": [8.7, 9.3, 9.7], "RPBE": [6.9, 7.8, 8.5], "range": [2.3, 2.0, 1.7], "range_without_RPBE": [2.3, 2.0, 1.7]}}}, "in_rev-vdW-DF2": {"apart": {"HfCl2*": "Hf to 4 Hf and 1 N; Cl to 1 Hf (×2)", "HfCl*": "Hf to 4 Hf and 1 N; Cl to 1 Hf", "Cl*": "Cl to 1 Hf"}, "along_the_path": {"before": {"eV_against_the_top_on_the_structures_mesh": -1.23, "parting_Hf1–Cl3_Å": 2.45, "bonded": "Hf to 4 Hf and 1 N; Cl to 1 Hf (×2)"}, "top": {"eV_against_the_top_on_the_structures_mesh": 0.0, "parting_Hf1–Cl3_Å": 3.89, "bonded": "Hf to 4 Hf and 1 N; Cl to 1 Hf; Cl to 2 Hf"}, "after": {"eV_against_the_top_on_the_structures_mesh": -0.16, "parting_Hf1–Cl3_Å": 5.09, "bonded": "Hf to 4 Hf and 1 N; Cl to 1 Hf (×2)"}}, "at_the_top": {"bonds_to_the_slab_Å": {"Hf1–N(s)": [2.09], "Hf1–Hf(s)": [3.06, 3.09, 3.1, 3.11], "Cl2–Hf(s)": [2.67], "Cl3–Hf(s)": [2.63, 2.97]}, "own_bonds_Å": {"Hf1–Cl2": 2.45}, "bader_charge_e": -0.71, "bader_charges_e": {"Hf1": 0.75, "Cl2": -0.72, "Cl3": -0.75}, "work_function_eV": {"clean": 2.87, "with_it": 3.49}, "d_band_centre_of_the_bonded_atoms_when_clean_eV": 1.44, "largest_move_of_a_slab_atom_Å": 0.17, "wavenumbers_cm-1": "43i 62 66 87 115 145 152 212 270", "structure_Å": "Hf1 0.00 0.00 2.03; Cl2 2.11 -1.11 2.63; Cl3 -2.67 2.81 2.31; Hf(s) -2.09 1.04 0.00; Hf(s) 0.99 2.02 -0.04; Hf(s) 2.02 -1.08 -0.04; Hf(s) -1.08 -2.07 -0.02; N(s) -0.04 -0.03 -0.06; Hf(s) -3.07 3.98 -0.01"}}, "run_times": ["a search for a fragment's poses with the learned potential PET-MAD (83 atoms): 433 s on 16 vCPUs (Intel Xeon).", "a search for a step's saddles with the learned potential PET-MAD (83 atoms): 442 s on 16 vCPUs (Intel Xeon).", "rev-vdW-DF2 search for a saddle and its ends in our DFT code, with the learned potential PET-MAD choosing the steps (83 atoms): 1,120 s on 16 vCPUs (AMD EPYC).", "rev-vdW-DF2 relaxation of a slab in our DFT code (80 atoms): 41 s on 16 vCPUs (AMD EPYC).", "rev-vdW-DF2 single point on a slab in our DFT code, with a search for lower electronic states, 3 runs (80 to 83 atoms): 50 to 644 s each on 16 vCPUs (AMD EPYC, Intel Xeon).", "r²SCAN+rVV10 single point on a slab in our DFT code, with a search for lower electronic states, 2 runs (80 to 83 atoms): 185 to 206 s each on 16 vCPUs (AMD EPYC).", "optB88-vdW single point on a slab in our DFT code, with a search for lower electronic states, 2 runs (80 to 83 atoms): 68 to 96 s each on 16 vCPUs (AMD EPYC, Intel Xeon).", "RPBE single point on a slab in our DFT code, with a search for lower electronic states, 2 runs (80 to 83 atoms): 60 to 88 s each on 16 vCPUs (AMD EPYC, Intel Xeon).", "searches for saddles and their ends with a learned potential, and not DFT (83 atoms): 5 s on one shared H100.", "rev-vdW-DF2 force constants of an adsorbate by finite differences in our DFT code (83 atoms): 1,038 s on 16 vCPUs (Intel Xeon)."]}